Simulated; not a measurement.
{"series": "on Si(111), with one H on each top Si atom: HfL₄ binds at Si–H and loses L as HL", "what_changes": "the ligand L", "about": "These values are gathered from the members' own records, and the series may have further members that aren't given here. A pair of members is compared in the methods that have both. The methods disagree on it if two put it in opposite orders, each by more than any stated margin, and it's otherwise too close to tell if one is within that margin. Signs are counted likewise. A percentage is null where the mean size is within the margin. Agreement between methods doesn't show that they're right.", "quantities": [{"quantity": "the largest rise on the whole way from the reactants to the products, any desorption included, in eV", "methods_and_checks": [{"for": ["Cl"], "about": "Plane-wave PAW DFT on slabs in the DFT code, with no zero-point terms. A learned potential proposed the structures, r²SCAN+rVV10 converged them, and any other method is a single point on those. This sort of step hasn't been checked against measurements. Where 17 of our saddles' energies from the gas were set against experiments, mostly for small molecules on silicon and metals, r²SCAN+rVV10 was off by 0.38 eV on average (70% of their mean size), and too low in 16. On the same structures the error was 0.30 eV (55%) in rev-vdW-DF2, 0.28 eV (51%) in RPBE. RPBE has no dispersion term, so can put a state that dispersion binds, as it does a large adsorbed molecule, far too high. The methods' agreement is therefore also counted without it."}, {"for": ["NEtMe"], "about": "Plane-wave PAW DFT on slabs in the DFT code, with no zero-point terms. A learned potential proposed the structures, r²SCAN+rVV10 converged them, and any other method is a single point on those. This sort of step hasn't been checked against measurements. Where 17 of our saddles' energies from the gas were set against experiments, mostly for small molecules on silicon and metals, r²SCAN+rVV10 was off by 0.38 eV on average (70% of their mean size), and too low in 16. On the same structures the error was 0.30 eV (55%) in rev-vdW-DF2, 0.28 eV (51%) in RPBE. RPBE has no dispersion term, so can put a state that dispersion binds, as it does a large adsorbed molecule, far too high. The methods' agreement is therefore also counted without it. A value “on a cluster” is a hybrid's on the slab, corrected to the named method on a cluster that is cut from it, and so isn't independent of that hybrid's."}], "members": [{"member": "Cl", "r²SCAN+rVV10": 2.05, "HSE06-D3(BJ)": 1.96, "rev-vdW-DF2": 2.0, "RPBE": 2.6, "ωB97M-V": 2.21}, {"member": "NEtMe", "note": "Its own record lists a doubt.", "r²SCAN+rVV10": 0.76, "HSE06-D3(BJ)": 0.62, "rev-vdW-DF2": 0.74, "RPBE": 1.71, "ωB97M-V on a cluster": 0.84}], "agreement": {"margin": 0.03, "all methods but RPBE and ωB97M-V on a cluster": {"on_each_member's_sign": {"agree": 2, "disagree": 0}, "on_each_pair's_order": {"agree": 1, "disagree": 0}}, "all methods": {"on_each_member's_sign": {"agree": 2, "disagree": 0}, "on_each_pair's_order": {"agree": 1, "disagree": 0}}, "HSE06-D3(BJ) against r²SCAN+rVV10": {"on_each_member's_sign": {"agree": 2, "disagree": 0}, "on_each_pair's_order": {"agree": 1, "disagree": 0}, "mean_difference": -0.115, "mean_absolute_difference_as_percent_of_the_mean_size": 8.2, "mean_absolute_difference_in_changes_between_members_as_percent_of_their_mean_size": 3.9}, "rev-vdW-DF2 against r²SCAN+rVV10": {"on_each_member's_sign": {"agree": 2, "disagree": 0}, "on_each_pair's_order": {"agree": 1, "disagree": 0}, "mean_difference": -0.035, "mean_absolute_difference_as_percent_of_the_mean_size": 2.5, "mean_absolute_difference_in_changes_between_members_as_percent_of_their_mean_size": 2.3}, "RPBE against r²SCAN+rVV10": {"on_each_member's_sign": {"agree": 2, "disagree": 0}, "on_each_pair's_order": {"agree": 1, "disagree": 0}, "mean_difference": 0.75, "mean_absolute_difference_as_percent_of_the_mean_size": 53.4, "mean_absolute_difference_in_changes_between_members_as_percent_of_their_mean_size": 31.0}}}, {"quantity": "the adsorption energy, in eV", "methods_and_checks": [{"for": ["Cl"], "about": "Plane-wave PAW DFT on slabs in the DFT code, with no zero-point terms. A learned potential proposed the structures, r²SCAN+rVV10 converged them, and any other method is a single point on those. This sort of step hasn't been checked against measurements. Where 17 of our saddles' energies from the gas were set against experiments, mostly for small molecules on silicon and metals, r²SCAN+rVV10 was off by 0.38 eV on average (70% of their mean size), and too low in 16. On the same structures the error was 0.30 eV (55%) in rev-vdW-DF2, 0.28 eV (51%) in RPBE. RPBE has no dispersion term, so can put a state that dispersion binds, as it does a large adsorbed molecule, far too high. The methods' agreement is therefore also counted without it."}, {"for": ["NEtMe"], "about": "Plane-wave PAW DFT on slabs in the DFT code, with no zero-point terms. A learned potential proposed the structures, r²SCAN+rVV10 converged them, and any other method is a single point on those. This sort of step hasn't been checked against measurements. Where 17 of our saddles' energies from the gas were set against experiments, mostly for small molecules on silicon and metals, r²SCAN+rVV10 was off by 0.38 eV on average (70% of their mean size), and too low in 16. On the same structures the error was 0.30 eV (55%) in rev-vdW-DF2, 0.28 eV (51%) in RPBE. RPBE has no dispersion term, so can put a state that dispersion binds, as it does a large adsorbed molecule, far too high. The methods' agreement is therefore also counted without it. A value “on a cluster” is a hybrid's on the slab, corrected to the named method on a cluster that is cut from it, and so isn't independent of that hybrid's."}], "members": [{"member": "Cl", "r²SCAN+rVV10": -0.35, "HSE06-D3(BJ)": -0.57, "rev-vdW-DF2": -0.35, "RPBE": 0.3, "ωB97M-V": -0.44}, {"member": "NEtMe", "note": "Its own record lists a doubt.", "r²SCAN+rVV10": -0.69, "HSE06-D3(BJ)": -0.92, "rev-vdW-DF2": -0.72, "RPBE": 0.6, "ωB97M-V on a cluster": -0.86}], "agreement": {"margin": 0.03, "all methods but RPBE and ωB97M-V on a cluster": {"on_each_member's_sign": {"agree": 2, "disagree": 0}, "on_each_pair's_order": {"agree": 1, "disagree": 0}}, "all methods": {"on_each_member's_sign": {"agree": 0, "disagree": 2}, "on_each_pair's_order": {"agree": 0, "disagree": 1}}, "HSE06-D3(BJ) against r²SCAN+rVV10": {"on_each_member's_sign": {"agree": 2, "disagree": 0}, "on_each_pair's_order": {"agree": 1, "disagree": 0}, "mean_difference": -0.225, "mean_absolute_difference_as_percent_of_the_mean_size": 43.3, "mean_absolute_difference_in_changes_between_members_as_percent_of_their_mean_size": 2.9}, "rev-vdW-DF2 against r²SCAN+rVV10": {"on_each_member's_sign": {"agree": 2, "disagree": 0}, "on_each_pair's_order": {"agree": 1, "disagree": 0}, "mean_difference": -0.015, "mean_absolute_difference_as_percent_of_the_mean_size": 2.9, "mean_absolute_difference_in_changes_between_members_as_percent_of_their_mean_size": 8.8}, "RPBE against r²SCAN+rVV10": {"on_each_member's_sign": {"agree": 0, "disagree": 2}, "on_each_pair's_order": {"agree": 0, "disagree": 1}, "mean_difference": 0.97, "mean_absolute_difference_as_percent_of_the_mean_size": 186.5, "mean_absolute_difference_in_changes_between_members_as_percent_of_their_mean_size": 188.2}}}, {"quantity": "the reaction energy, in eV", "methods_and_checks": [{"for": ["Cl"], "about": "Plane-wave PAW DFT on slabs in the DFT code, with no zero-point terms. A learned potential proposed the structures, r²SCAN+rVV10 converged them, and any other method is a single point on those. This sort of step hasn't been checked against measurements. Where 17 of our saddles' energies from the gas were set against experiments, mostly for small molecules on silicon and metals, r²SCAN+rVV10 was off by 0.38 eV on average (70% of their mean size), and too low in 16. On the same structures the error was 0.30 eV (55%) in rev-vdW-DF2, 0.28 eV (51%) in RPBE. RPBE has no dispersion term, so can put a state that dispersion binds, as it does a large adsorbed molecule, far too high. The methods' agreement is therefore also counted without it."}, {"for": ["NEtMe"], "about": "Plane-wave PAW DFT on slabs in the DFT code, with no zero-point terms. A learned potential proposed the structures, r²SCAN+rVV10 converged them, and any other method is a single point on those. This sort of step hasn't been checked against measurements. Where 17 of our saddles' energies from the gas were set against experiments, mostly for small molecules on silicon and metals, r²SCAN+rVV10 was off by 0.38 eV on average (70% of their mean size), and too low in 16. On the same structures the error was 0.30 eV (55%) in rev-vdW-DF2, 0.28 eV (51%) in RPBE. RPBE has no dispersion term, so can put a state that dispersion binds, as it does a large adsorbed molecule, far too high. The methods' agreement is therefore also counted without it. A value “on a cluster” is a hybrid's on the slab, corrected to the named method on a cluster that is cut from it, and so isn't independent of that hybrid's."}], "members": [{"member": "Cl", "r²SCAN+rVV10": 1.5, "HSE06-D3(BJ)": 1.13, "rev-vdW-DF2": 1.4, "RPBE": 1.92, "ωB97M-V": 1.41}, {"member": "NEtMe", "note": "Its own record lists a doubt.", "r²SCAN+rVV10": -0.24, "HSE06-D3(BJ)": -0.64, "rev-vdW-DF2": -0.32, "RPBE": 0.59}], "agreement": {"margin": 0.03, "all methods but RPBE": {"on_each_member's_sign": {"agree": 2, "disagree": 0}, "on_each_pair's_order": {"agree": 1, "disagree": 0}}, "all methods": {"on_each_member's_sign": {"agree": 1, "disagree": 1}, "on_each_pair's_order": {"agree": 1, "disagree": 0}}, "HSE06-D3(BJ) against r²SCAN+rVV10": {"on_each_member's_sign": {"agree": 2, "disagree": 0}, "on_each_pair's_order": {"agree": 1, "disagree": 0}, "mean_difference": -0.385, "mean_absolute_difference_as_percent_of_the_mean_size": 44.3, "mean_absolute_difference_in_changes_between_members_as_percent_of_their_mean_size": 1.7}, "rev-vdW-DF2 against r²SCAN+rVV10": {"on_each_member's_sign": {"agree": 2, "disagree": 0}, "on_each_pair's_order": {"agree": 1, "disagree": 0}, "mean_difference": -0.09, "mean_absolute_difference_as_percent_of_the_mean_size": 10.3, "mean_absolute_difference_in_changes_between_members_as_percent_of_their_mean_size": 1.1}, "RPBE against r²SCAN+rVV10": {"on_each_member's_sign": {"agree": 1, "disagree": 1}, "on_each_pair's_order": {"agree": 1, "disagree": 0}, "mean_difference": 0.625, "mean_absolute_difference_as_percent_of_the_mean_size": 71.8, "mean_absolute_difference_in_changes_between_members_as_percent_of_their_mean_size": 23.6}}}]}